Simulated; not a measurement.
{"material": "HfO2 with Gd on 12.5% of the cation sites and compensating vacancies on 3.12% of the O sites, as a (111) film at 0% biaxial strain", "series": ["HfO2 with 2n Gd on cation sites and n anion vacancies, in a cell of 32 formula units, as a (111) film at 0% strain: the number n changes", "Fluorite oxides with 4 Gd on cation sites and 2 anion vacancies, in a cell of 32 formula units, as a (111) film at 0% strain: the host changes", "HfO2 with 4 X on cation sites and 2 anion vacancies, in a cell of 32 formula units, as a (111) film at 0% strain: the element X changes", "HfO2 with 4 Gd on cation sites and 2 anion vacancies, in a cell of 32 formula units, as a (111) film: the strain changes"], "method": "Plane-wave PAW DFT in our DFT code, with static nuclei, in a neutral periodic cell of 32 formula units, Hf28Gd4O62. Structures were searched with the learned potential PET-MAD, which also proposed the steps, and relaxed on r²SCAN+rVV10's forces at the k-point (¼, ¼, ¼). Values in r²SCAN, PBEsol and LDA are each relaxed again in that functional, on its own lattice, and HSE06's are single points on the r²SCAN+rVV10 structures. Energies, gaps and charges are taken on four k-points that include Γ, after a search for lower electronic states, which also tries spin in the main method, and in the others if the gap is narrow. A gap is between the last filled and the first empty level there, a defect's included. The smooth cutoff is centred at 570 eV, or 510 eV in HSE06. The film is a bulk cell with no surfaces, whose plane is held at this strain from the same composition's stress-free polar phase (positive is tensile). It can stretch and shear out of that plane. The polar phase's long axis is a, its polar and spacer layers alternate along b, and its polar axis is c. Space groups are those of the pure oxides. The starting state was tested for a plateau by relaxing its atoms further, towards 0.001 eV/Å, and then its cell if they moved, and any fall of over 0.5 meV per formula unit was kept. The reversed states and any minimum on a route weren't tested so. The cations are in one fixed quasi-random arrangement. The 4f shell of Gd is held in the core. Coordinations are Hoppe's effective ones, with their weighted bond lengths. The dopants' and vacancies' sites aren't searched again in the reversed state, so it can differ in energy. Uniform reversal is a climbing elastic band on which the rows of anions along c are held in step, as is the ions' net shift along a and b. The atoms are otherwise free. A barrier is its top over the starting state. That top wasn't tested for a second unstable direction, so a lower way may lie beside it. The polarisation is half the charge that a reversal moves along c, by Berry phases. Those phases, and the images' and the reversed state's energies, are at (¼, ¼, ¼). The steepest slope is the field along c at which the band's own path would run downhill throughout. Nothing is relaxed in a field, so it only estimates the intrinsic coercive field. Real films switch by nuclei and moving walls, at lower fields. The free path holds no atoms, and its barrier depends on the cell's size. It was searched with PET-MAD, on which its way between the saddles rests. The other methods have only the saddle that is highest in the main one.", "known_errors": ["The checks against measurements give mean differences, for r²SCAN+rVV10 unless another method is named. Our marks were set beforehand. A value's is in brackets, and changes between compositions or stresses have to be within 50% of their size, with 80% going the right way.", "The polarisation by the tetragonal route, against spontaneous ones inferred from Y-doped HfO2 films: 12% off on 3 values (mark 20%). This met our marks.", "That polarisation, against √3 times the remanent one of (111) HfO2 films with Ce, Y or Zr: 2.1 times as large on 5 values (mark 20%); the changes are 46% off; 2 of 2 go the right way. This missed our marks. A remanent value counts only the part of a film that is polar and switches.", "The steepest slope of a uniform reversal's energy against its polarisation, on the route where it's least, against the coercive fields along c of (111) HfO2 films with Ce, Y or Zr: 7.7 times as large on 5 values (mark 50%). This missed our marks. Films switch by nuclei and moving walls.", "Barriers have no measured values. Other dopants weren't checked, nor the effects of vacancies or strain.", "VASP's r²SCAN+rVV10 differs by 4% on 22 barriers (of 74 meV per formula unit on average).", "In undoped crystals, on 24 barriers (of 106 meV per formula unit on average), the differences from the RPA are 5% for r²SCAN+rVV10, 7% for r²SCAN, 5% for PBEsol, 9% for LDA and 12% for HSE06.", "The free path is searched twice, the second time harder, and the lower sound one is kept. ", "Our DFT code warns that the Berry phases' mesh is coarse, but 2×2×4 k-points changed 15 polarisations by 0.3% at most.", "Another quasi-random arrangement of the dopants changed 48 uniform barriers by 11% on average, and 37 meV per formula unit at most."], "doubts": ["Some of these results are doubtful; see the notes after them."], "starting_state": {"r²SCAN+rVV10": {"a_b_c_A": [5.25, 5.074, 5.125], "angles_deg": [89.8, 90.0, 90.0], "volume_per_cation_site_A3": 34.12, "by_element": {"Gd": {"coordination": 6.8, "bond_A": 2.319, "bader_charge_e": 2.21}, "Hf": {"coordination": 6.5, "bond_A": 2.126, "bader_charge_e": 2.72}, "O": {"coordination": 3.3, "bond_A": 2.139, "bader_charge_e": -1.37}}, "mean_anion_shifts_from_fluorite_A": {"tetragonal_along_a": 0.31, "polar_along_c": 0.243, "antipolar_along_c": 0.241}, "mean_stress_in_the_plane_GPa": 0.6}, "gap_eV": {"r²SCAN+rVV10": 4.23, "HSE06": 5.38}}, "uniform_reversal": {"by the tetragonal structure": {"motion": "The threefold oxygens go back through their fluorite sites, and the same layers end polar.", "barrier_meV_per_formula_unit": {"r²SCAN+rVV10": 45.1, "r²SCAN": 46.3, "PBEsol": 40.9, "HSE06": 42.7}, "polarisation_uC_per_cm2": {"r²SCAN+rVV10": 37.1, "r²SCAN": 36.2, "PBEsol": 37.5}, "steepest_slope_as_a_field_there_and_back_MV_per_cm": {"r²SCAN+rVV10": [15.4, 8.0], "r²SCAN": [15.7, 7.7], "PBEsol": [14.1, 7.9]}, "reversed_state's_energy_meV_per_formula_unit": {"r²SCAN+rVV10": 40.8, "r²SCAN": 40.8, "PBEsol": 37.0}, "r²SCAN+rVV10": {"tetragonal_minimum": "a distorted one, in which only 43% of the Hf and Zr that could have eight bonds keep them", "polarisation_normal_to_the_film_uC_per_cm2": 21.6, "anions'_mean_travel_against_the_cations_A": 0.41, "effective_charge_of_an_anion_over_that_travel_e": -1.99, "images": {"charge_switched_uC_per_cm2": [0.0, 5.2, 12.1, 21.7, 29.3, 37.6, 42.8, 47.6, 52.8, 58.1, 64.8, 69.8, 74.3], "energy_meV_per_formula_unit": [0.0, 9.6, 31.7, 45.1, 38.2, 24.5, 18.7, 24.2, 35.0, 41.7, 44.2, 42.9, 40.8], "largest_force_left_eV_per_A": 0.07}}, "top": {"r²SCAN+rVV10": {"a_b_c_A": [5.208, 5.091, 5.123], "angles_deg": [89.7, 90.5, 90.3], "volume_per_cation_site_A3": 33.95, "by_element": {"Gd": {"coordination": 7.0, "bond_A": 2.325, "bader_charge_e": 2.21}, "Hf": {"coordination": 6.4, "bond_A": 2.125, "bader_charge_e": 2.73}, "O": {"coordination": 3.3, "bond_A": 2.14, "bader_charge_e": -1.38}}, "mean_anion_shifts_from_fluorite_A": {"tetragonal_along_a": 0.239, "polar_along_c": 0.112, "antipolar_along_c": 0.108}, "mean_stress_in_the_plane_GPa": -0.4}, "gap_eV": {"r²SCAN+rVV10": 4.44, "HSE06": 5.6}}}, "with the layers changing roles": {"motion": "The spacer layers turn polar as the polar ones turn into spacers. Halfway is the Pbcn structure, or the tetragonal one where the antipolar shift vanishes.", "barrier_meV_per_formula_unit": {"r²SCAN+rVV10": 51.4, "r²SCAN": 50.0, "PBEsol": 48.2, "HSE06": 49.8}, "polarisation_uC_per_cm2": {"r²SCAN+rVV10": 43.0, "r²SCAN": 41.3, "PBEsol": 42.6, "LDA": 44.5}, "steepest_slope_as_a_field_there_and_back_MV_per_cm": {"r²SCAN+rVV10": [9.9, 2.6], "r²SCAN": [9.9], "PBEsol": [9.1, 1.9], "LDA": [9.0, 3.4]}, "reversed_state's_energy_meV_per_formula_unit": {"r²SCAN+rVV10": 45.2, "r²SCAN": 44.0, "PBEsol": 44.2, "LDA": 37.2}, "antipolar_shift_near_halfway_A": {"r²SCAN+rVV10": 0.06, "r²SCAN": 0.07, "PBEsol": 0.05, "LDA": 0.04}, "r²SCAN+rVV10": {"polarisation_normal_to_the_film_uC_per_cm2": 25.0, "anions'_mean_travel_against_the_cations_A": 0.481, "effective_charge_of_an_anion_over_that_travel_e": -1.96, "images": {"charge_switched_uC_per_cm2": [0.0, 3.4, 5.7, 8.5, 11.7, 15.7, 21.7, 30.3, 43.2, 56.5, 68.1, 78.0, 86.0], "energy_meV_per_formula_unit": [0.0, 2.2, 5.7, 11.3, 17.9, 25.8, 33.8, 38.3, 40.8, 48.3, 51.3, 48.4, 45.2], "largest_force_left_eV_per_A": 0.06}}, "top": {"r²SCAN+rVV10": {"a_b_c_A": [5.241, 5.096, 5.09], "angles_deg": [90.0, 90.5, 89.8], "volume_per_cation_site_A3": 33.98, "by_element": {"Gd": {"coordination": 6.8, "bond_A": 2.314, "bader_charge_e": 2.2}, "Hf": {"coordination": 6.4, "bond_A": 2.121, "bader_charge_e": 2.73}, "O": {"coordination": 3.3, "bond_A": 2.138, "bader_charge_e": -1.37}}, "mean_anion_shifts_from_fluorite_A": {"tetragonal_along_a": 0.274, "polar_along_c": -0.132, "antipolar_along_c": 0.143}, "mean_stress_in_the_plane_GPa": -1.2}, "gap_eV": {"r²SCAN+rVV10": 4.34, "HSE06": 5.46}}}, "across the cation planes": {"motion": "The threefold oxygens go on through a plane of cations, by the Pbcm structure. That moves charge the opposite way to the other two routes.", "barrier_meV_per_formula_unit": {"r²SCAN+rVV10": 180.8, "r²SCAN": 189.7, "PBEsol": 176.8, "LDA": 177.6, "HSE06": 203.9}, "polarisation_uC_per_cm2": {"r²SCAN+rVV10": 69.4, "r²SCAN": 70.0, "PBEsol": 69.4, "LDA": 70.4}, "steepest_slope_as_a_field_there_and_back_MV_per_cm": {"r²SCAN+rVV10": [22.4, 30.0], "r²SCAN": [23.6, 30.6], "PBEsol": [23.4, 28.9], "LDA": [24.0, 28.9]}, "reversed_state's_energy_meV_per_formula_unit": {"r²SCAN+rVV10": 26.0, "r²SCAN": 26.8, "PBEsol": 24.0, "LDA": 23.9}, "r²SCAN+rVV10": {"polarisation_normal_to_the_film_uC_per_cm2": 40.3, "anions'_mean_travel_against_the_cations_A": 0.756, "effective_charge_of_an_anion_over_that_travel_e": -2.02, "images": {"charge_switched_uC_per_cm2": [0.0, 7.3, 17.4, 31.0, 47.4, 65.2, 89.6, 110.7, 122.7, 131.4, 138.9], "energy_meV_per_formula_unit": [0.0, 11.1, 53.5, 113.7, 164.4, 180.6, 162.0, 122.8, 97.9, 46.8, 26.0], "largest_force_left_eV_per_A": 0.07}}, "top": {"r²SCAN+rVV10": {"a_b_c_A": [5.265, 5.04, 5.069], "angles_deg": [90.9, 90.4, 90.2], "volume_per_cation_site_A3": 33.62, "by_element": {"Gd": {"coordination": 6.6, "bond_A": 2.319, "bader_charge_e": 2.2}, "Hf": {"coordination": 6.2, "bond_A": 2.117, "bader_charge_e": 2.71}, "O": {"coordination": 3.1, "bond_A": 2.124, "bader_charge_e": -1.36}}, "mean_anion_shifts_from_fluorite_A": {"tetragonal_along_a": 0.344, "polar_along_c": 0.594, "antipolar_along_c": 0.591}, "mean_stress_in_the_plane_GPa": 1.1}, "gap_eV": {"r²SCAN+rVV10": 3.84, "HSE06": 4.91}}}}, "easiest_uniform_route": {"r²SCAN+rVV10": "by the tetragonal structure", "r²SCAN": "by the tetragonal structure", "PBEsol": "by the tetragonal structure", "HSE06": "by the tetragonal structure"}, "lowest_free_path_found": {"search": "PET-MAD relaxed 14 paths, towards 3 reversed states. The one that was kept, by its r²SCAN+rVV10 top, began as the route by the tetragonal structure, taken as a moving front. It has 2 high summits in PET-MAD, of which r²SCAN+rVV10 refined 1.", "barrier_meV_per_formula_unit": {"r²SCAN+rVV10": 41.0, "r²SCAN": 41.3, "PBEsol": 37.4, "HSE06": 39.3}, "r²SCAN+rVV10": {"barrier_eV_per_cell": 1.31, "barrier_over_the_lowest_uniform_one": 0.91, "rows_of_oxygen_at_the_top": {"under a fifth of the way": 0, "on their way": 1, "over four fifths of the way": 7}}, "top": {"r²SCAN+rVV10": {"a_b_c_A": [5.237, 5.081, 5.11], "angles_deg": [89.9, 90.3, 90.0], "volume_per_cation_site_A3": 33.99, "by_element": {"Gd": {"coordination": 6.9, "bond_A": 2.312, "bader_charge_e": 2.21}, "Hf": {"coordination": 6.5, "bond_A": 2.127, "bader_charge_e": 2.73}, "O": {"coordination": 3.3, "bond_A": 2.142, "bader_charge_e": -1.37}}, "mean_anion_shifts_from_fluorite_A": {"tetragonal_along_a": 0.269, "polar_along_c": -0.144, "antipolar_along_c": -0.135}, "mean_stress_in_the_plane_GPa": -0.3}, "gap_eV": {"r²SCAN+rVV10": 4.45, "HSE06": 5.58}}}, "changes": {"from": "HfO2 with Gd on 12.5% of the cation sites and compensating vacancies on 3.12% of the O sites, stress-free", "the barrier to uniform reversal by the tetragonal structure, in meV per formula unit": {"r²SCAN+rVV10": 1.7, "r²SCAN": 1.0, "PBEsol": 1.4, "HSE06": 2.0, "methods_agree_on_the_sign": "too close to tell among these, but there is no value in LDA", "note": "The other case's record lists a doubt on this."}, "the barrier to uniform reversal with the layers changing roles, in meV per formula unit": {"r²SCAN+rVV10": 0.6, "r²SCAN": 0.0, "PBEsol": 0.7, "HSE06": 2.9, "methods_agree_on_the_sign": "no"}, "the barrier to uniform reversal across the cation planes, in meV per formula unit": {"r²SCAN+rVV10": 2.4, "PBEsol": 2.4, "LDA": 2.8, "HSE06": 1.9, "methods_agree_on_the_sign": "too close to tell"}, "the barrier on the lowest free path found, in meV per formula unit": {"r²SCAN+rVV10": 1.0, "methods_agree_on_the_sign": "too close to tell among these, but there is no value in r²SCAN, PBEsol and LDA", "note": "In the other case the free path's top may not be its true saddle."}, "the polarisation that reverses by the tetragonal structure, in μC/cm²": {"r²SCAN+rVV10": 0.2, "r²SCAN": 0.2, "PBEsol": 0.2, "methods_agree_on_the_sign": "too close to tell among these, but there is no value in LDA", "note": "The other case's record lists a doubt on this."}, "the polarisation that reverses across the cation planes, in μC/cm²": {"r²SCAN+rVV10": 0.1, "r²SCAN": 0.1, "PBEsol": 0.0, "LDA": 0.2, "methods_agree_on_the_sign": "too close to tell"}}, "r²SCAN+rVV10_structure_at_the_top_by_the_tetragonal_structure": {"cell_A": [[10.415, 0.053, 0.008], [-0.096, 10.183, 0.008], [-0.096, 0.053, 10.245]], "fractional_positions": {"Gd": "0.0017 0.9993 0.0116; 0.2423 0.5227 0.2700; 0.4986 0.5022 0.5141; 0.4969 0.7575 0.7578", "Hf": "0.0176 0.0042 0.4998; 0.9940 0.2537 0.2509; 0.9863 0.2498 0.7609; 0.0086 0.5088 0.0098; 0.9973 0.5011 0.5100; 0.9864 0.7452 0.2570; 0.9885 0.7415 0.7600; 0.2388 0.0106 0.2542; 0.2374 0.9933 0.7547; 0.2507 0.2342 0.9822; 0.2427 0.2635 0.5185; 0.2393 0.5117 0.7588; 0.2645 0.7463 0.0099; 0.2390 0.7507 0.5251; 0.5080 0.0150 0.0075; 0.5163 0.0202 0.5228; 0.5063 0.2360 0.2711; 0.4930 0.2510 0.7612; 0.5152 0.5081 0.0017; 0.5046 0.7447 0.2473; 0.7440 0.0019 0.2574; 0.7568 0.9938 0.7556; 0.7587 0.2455 0.0082; 0.7690 0.2390 0.5036; 0.7359 0.5016 0.2615; 0.7453 0.5050 0.7615; 0.7544 0.7489 0.0002; 0.7498 0.7505 0.5041", "O": "0.1461 0.1408 0.1240; 0.1145 0.1446 0.3752; 0.1541 0.1143 0.6186; 0.1156 0.1340 0.8647; 0.0984 0.3891 0.1492; 0.1452 0.4010 0.4159; 0.0941 0.3692 0.6465; 0.1595 0.3887 0.9006; 0.1312 0.6499 0.1267; 0.0996 0.6468 0.3931; 0.1277 0.6214 0.6339; 0.1086 0.6293 0.8812; 0.0866 0.8956 0.1831; 0.1776 0.9074 0.4169; 0.0983 0.8713 0.6497; 0.1580 0.8775 0.8986; 0.3919 0.1516 0.1221; 0.3897 0.0724 0.3689; 0.4047 0.1510 0.6131; 0.3580 0.1133 0.8662; 0.3810 0.3471 0.3772; 0.3398 0.3749 0.6554; 0.4105 0.3550 0.9222; 0.3971 0.6160 0.1330; 0.3643 0.6835 0.3879; 0.3651 0.6305 0.6399; 0.3577 0.6109 0.8933; 0.3395 0.8626 0.1699; 0.3556 0.8942 0.6258; 0.4020 0.8711 0.9200; 0.6439 0.1372 0.1407; 0.6263 0.1271 0.3902; 0.6492 0.1402 0.6407; 0.6040 0.1470 0.8928; 0.5603 0.3994 0.1702; 0.6547 0.3713 0.4061; 0.5889 0.4010 0.6899; 0.6703 0.4012 0.9299; 0.6427 0.6369 0.1275; 0.6098 0.6261 0.3673; 0.6494 0.6327 0.6262; 0.6204 0.6335 0.8817; 0.5880 0.8990 0.1512; 0.6338 0.8754 0.3933; 0.6135 0.8974 0.6432; 0.6544 0.8987 0.9052; 0.8850 0.1220 0.1492; 0.8661 0.1034 0.3945; 0.9042 0.1090 0.6408; 0.8524 0.1242 0.8841; 0.8334 0.3622 0.1542; 0.9067 0.3556 0.3986; 0.8388 0.3600 0.6490; 0.9117 0.3649 0.9016; 0.8899 0.6077 0.1491; 0.8496 0.6068 0.4006; 0.8923 0.6054 0.6538; 0.8623 0.6159 0.8998; 0.8355 0.8584 0.1532; 0.9079 0.8566 0.4065; 0.8470 0.8543 0.6492; 0.8919 0.8602 0.8877"}}, "notes_on_the_results": {"doubts": ["In LDA, the reversed state of the route by the tetragonal structure relaxed to a structure nearer to the tetragonal phase. It ended 0.28 Å rms from the pure tetragonal phase, with 1 atom over 0.7 Å from its sites, and 18% of the way to the antipolar phase.", "On the route with the layers changing roles, in LDA, an atom ends on another site than its own, as when it fills a vacancy. That hop is part of the route's energies and of the charge that it moves.", "In LDA no saddle was found near the free path's top, so it has no value there."]}, "run_times": ["tighter r²SCAN+rVV10 relaxations of the phases in our DFT code, 6 runs (94 atoms): 80 to 103 s each on 8 vCPUs (AMD EPYC 9755, Intel Xeon).", "one route's r²SCAN+rVV10 relaxations and elastic bands in our DFT code, with starts and steps from PET-MAD, 4 runs (94 atoms): 1,125 to 2,813 s each on 8 vCPUs (AMD EPYC 9755).", "a search for paths with PET-MAD, and its r²SCAN+rVV10 saddles in our DFT code, 2 runs (94 atoms): 1,327 to 2,309 s each on 16 vCPUs (AMD EPYC 9755, Intel Xeon 6975P-C).", "r²SCAN+rVV10 single points in our DFT code, with a search for lower electronic states and Bader charges (94 atoms): 3,685 s on 8 vCPUs (Intel Xeon).", "the phases, bands and saddle relaxed again in r²SCAN, in our DFT code, with steps from PET-MAD, 2 runs (94 atoms): 209 to 2,785 s each on 8 vCPUs (AMD EPYC 9755, Intel Xeon).", "tighter r²SCAN relaxations of the phases in our DFT code, 2 runs (94 atoms): 76 to 318 s each on 8 vCPUs (AMD EPYC, AMD EPYC 9755).", "r²SCAN single points in our DFT code, with a search for lower electronic states (94 atoms): 1,240 s on 8 vCPUs (Intel Xeon).", "the phases, bands and saddle relaxed again in PBEsol, in our DFT code, with steps from PET-MAD, 2 runs (94 atoms): 97 to 1,816 s each on 8 vCPUs (AMD EPYC, AMD EPYC 9755).", "tighter PBEsol relaxations of the phases in our DFT code, 2 runs (94 atoms): 36 to 467 s each on 8 vCPUs (AMD EPYC, AMD EPYC 9755).", "PBEsol single points in our DFT code, with a search for lower electronic states (94 atoms): 611 s on 8 vCPUs (AMD EPYC).", "the phases, bands and saddle relaxed again in LDA, in our DFT code, with steps from PET-MAD, 2 runs (94 atoms): 157 to 1,920 s each on 8 vCPUs (AMD EPYC 9755, Intel Xeon).", "tighter LDA relaxations of the phases in our DFT code, 2 runs (94 atoms): 57 to 198 s each on 8 vCPUs (AMD EPYC, AMD EPYC 9755).", "LDA single points in our DFT code, with a search for lower electronic states (94 atoms): 418 s on 8 vCPUs (AMD EPYC).", "HSE06 single points in our DFT code, with a search for lower electronic states, 3 runs (94 atoms): 14 to 82 s each on one H100.", "r²SCAN+rVV10 single points in our DFT code, with a search for lower electronic states and Berry phases (94 atoms): 2,946 s on 8 vCPUs (AMD EPYC 9755).", "r²SCAN single points in our DFT code, with a search for lower electronic states and Berry phases (94 atoms): 2,694 s on 8 vCPUs (AMD EPYC 9755).", "PBEsol single points in our DFT code, with a search for lower electronic states and Berry phases (94 atoms): 1,663 s on 8 vCPUs (AMD EPYC 9755).", "LDA single points in our DFT code, with a search for lower electronic states and Berry phases (94 atoms): 1,203 s on 8 vCPUs (AMD EPYC 9755)."]}